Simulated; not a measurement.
{"material": "amorphous La₀.₉Hf₀.₁O₁.₁₃N₀.₂₈ on 4H-SiC", "family": "amorphous insulators on GaN and silicon carbide", "design": {"channel": "4H-SiC", "host": "La", "guest": "Hf", "share": 0.1, "nitrogen": 0.2}, "what": "one periodic stack of amorphous La₀.₉Hf₀.₁O₁.₁₃N₀.₂₈ and 4H-SiC(0001), with two interfaces", "formula": "Hf4La33C120H24N13O50Si120", "method": "Quenched from the melt with the learned potential PET-MAD, and partly relaxed in r²SCAN with the channel's inner planes held. The barriers use this stack's line-up, HSE06 edges for the channel, and dielectric-dependent PBE0 edges for the vibrating glass. The channel is two mirrored halves, whose backs are capped with hydrogen and face each other across a gap.", "check_against_measurements": {"summary": "Barriers for holes were compared with 18 photoemission values from three groups, mostly of simple oxides on GaN. A change of insulator within one group's values was 0.63 eV off, against 1.03 eV for predicting no change, but among the metal oxides alone it was hardly better than predicting no change. Barriers for electrons failed the same check (1.6 eV off, no better than no change), and oxynitrides, the interface's own dipole and the other properties are unchecked.", "properties": {"barrier for holes": {"bar": "missed, with an error in a change of 0.63 eV, where 0.5 was allowed and predicting no change gives 1.03", "least_change_taken_as_resolved": "0.65 eV"}}, "failed": {"barrier for electrons": "an error in a change of 1.63 eV, against a bar of 0.50 and 1.60 for predicting no change"}}, "known_limit": "Against 12 measured cases on GaN and SiC, ten of this method's conduction edges were within about 0.8 eV, as often high as low. MgO's was about 3 eV too low, and that of an oxide of Al and Ti 1.5 eV too high. So a change in the barrier for electrons between insulators was no better than predicting none.", "caveats": ["By our own rule, a cell is partly crystallised if its cations' strongest Bragg peak is over half a perfect crystal's. Glassy ones have 0.15 to 0.4 of it, and some lie between.", "The hybrid's gaps of these glasses can miss those of real films by about 2 eV either way. Silica's is 9.9 eV against a measured 8.9 (Afanas'ev and Stesmans, 2000), and MgO's barriers on GaN are 2.3 eV for holes and 0.1 for electrons, against a measured 1.2 and 2.8 (Supardan and colleagues, 2019)."], "quench_ps": 13.8, "partly_crystallised": false, "strongest_bragg_peak_of_the_cations": 0.389, "barriers_ev": {"electrons": -0.195, "holes": 0.647}, "r2scan_gap_at_one_k_point_ev": 1.635, "largest_force_left_ev_angstrom": 0.309, "structure_from_learned_potential": {"lattice_angstrom": [[9.228, 5.328, 0.0], [-9.228, 5.328, 0.0], [0.0, 0.0, 46.798]], "sites_fractional": [["Si", 0.0015, 0.5081, 0.5851], ["Si", 0.189, 0.8352, 0.5815], ["Si", 0.007, 0.0048, 0.5888], ["Si", 0.1629, 0.3372, 0.5875], ["Si", 0.3314, 0.686, 0.5826], ["Si", 0.3374, 0.1622, 0.5875], ["Si", 0.4935, 0.4995, 0.5869], ["Si", 0.6646, 0.8293, 0.5857], ["Si", 0.4774, 0.9796, 0.5834], ["Si", 0.6664, 0.3384, 0.5874], ["Si", 0.837, 0.6692, 0.5879], ["Si", 0.8246, 0.1611, 0.5899], ["C", 0.162, 0.6627, 0.5681], ["C", 0.3341, 0.0058, 0.5683], ["C", 0.1702, 0.1714, 0.5742], ["C", 0.3298, 0.5075, 0.5741], ["C", 0.5061, 0.834, 0.5695], ["C", 0.4987, 0.335, 0.5734], ["C", 0.6672, 0.6644, 0.5734], ["C", 0.8352, 0.9989, 0.5744], ["C", 0.6563, 0.1605, 0.5756], ["C", 0.8324, 0.502, 0.5727], ["C", 0.0096, 0.836, 0.5753], ["C", 0.9933, 0.3323, 0.5742], ["Si", 0.1655, 0.6654, 0.5295], ["Si", 0.3336, 0.0018, 0.5297], ["Si", 0.1671, 0.1674, 0.533], ["Si", 0.3325, 0.5013, 0.5323], ["Si", 0.5016, 0.8335, 0.5303], ["Si", 0.4998, 0.3335, 0.5326], ["Si", 0.6668, 0.6657, 0.5324], ["Si", 0.8342, 0.0005, 0.533], ["Si", 0.6645, 0.1654, 0.533], ["Si", 0.8326, 0.5004, 0.5322], ["Si", 0.0018, 0.834, 0.5326], ["Si", 0.9984, 0.3324, 0.5329], ["C", 0.1667, 0.5, 0.5184], ["C", 0.3333, 0.8333, 0.5184], ["C", 0.1667, 1.0, 0.5184], ["C", 0.3333, 0.3333, 0.5184], ["C", 0.5, 0.6667, 0.5184], ["C", 0.5, 0.1667, 0.5184], ["C", 0.6667, 0.5, 0.5184], ["C", 0.8333, 0.8333, 0.5184], ["C", 0.6667, 1.0, 0.5184], ["C", 0.8333, 0.3333, 0.5184], ["C", 0.0, 0.6667, 0.5184], ["C", 0.0, 0.1667, 0.5184], ["Si", 0.1667, 0.5, 0.478], ["Si", 0.3333, 0.8333, 0.478], ["Si", 0.1667, 1.0, 0.478], ["Si", 0.3333, 0.3333, 0.478], ["Si", 0.5, 0.6667, 0.478], ["Si", 0.5, 0.1667, 0.478], ["Si", 0.6667, 0.5, 0.478], ["Si", 0.8333, 0.8333, 0.478], ["Si", 0.6667, 1.0, 0.478], ["Si", 0.8333, 0.3333, 0.478], ["Si", 0.0, 0.6667, 0.478], ["Si", 0.0, 0.1667, 0.478], ["C", 0.1667, 0.6667, 0.4645], ["C", 0.3333, 0.0, 0.4645], ["C", 0.1667, 0.1667, 0.4645], ["C", 0.3333, 0.5, 0.4645], ["C", 0.5, 0.8333, 0.4645], ["C", 0.5, 0.3333, 0.4645], ["C", 0.6667, 0.6667, 0.4645], ["C", 0.8333, 0.0, 0.4645], ["C", 0.6667, 0.1667, 0.4645], ["C", 0.8333, 0.5, 0.4645], ["C", 0.0, 0.8333, 0.4645], ["C", 0.0, 0.3333, 0.4645], ["Si", 0.1667, 0.6667, 0.4242], ["Si", 0.3333, 0.0, 0.4242], ["Si", 0.1667, 0.1667, 0.4242], ["Si", 0.3333, 0.5, 0.4242], ["Si", 0.5, 0.8333, 0.4242], ["Si", 0.5, 0.3333, 0.4242], ["Si", 0.6667, 0.6667, 0.4242], ["Si", 0.8333, 0.0, 0.4242], ["Si", 0.6667, 0.1667, 0.4242], ["Si", 0.8333, 0.5, 0.4242], ["Si", 0.0, 0.8333, 0.4242], ["Si", 0.0, 0.3333, 0.4242], ["C", 1.0, 0.5, 0.4108], ["C", 0.1667, 0.8333, 0.4108], ["C", 0.0, 0.0, 0.4108], ["C", 0.1667, 0.3333, 0.4108], ["C", 0.3333, 0.6667, 0.4108], ["C", 0.3333, 0.1667, 0.4108], ["C", 0.5, 0.5, 0.4108], ["C", 0.6667, 0.8333, 0.4108], ["C", 0.5, 1.0, 0.4108], ["C", 0.6667, 0.3333, 0.4108], ["C", 0.8333, 0.6667, 0.4108], ["C", 0.8333, 0.1667, 0.4108], ["Si", 1.0, 0.5, 0.3704], ["Si", 0.1667, 0.8333, 0.3704], ["Si", 0.0, 0.0, 0.3704], ["Si", 0.1667, 0.3333, 0.3704], ["Si", 0.3333, 0.6667, 0.3704], ["Si", 0.3333, 0.1667, 0.3704], ["Si", 0.5, 0.5, 0.3704], ["Si", 0.6667, 0.8333, 0.3704], ["Si", 0.5, 1.0, 0.3704], ["Si", 0.6667, 0.3333, 0.3704], ["Si", 0.8333, 0.6667, 0.3704], ["Si", 0.8333, 0.1667, 0.3704], ["C", 0.1667, 0.6667, 0.3569], ["C", 0.3333, 0.0, 0.3569], ["C", 0.1667, 0.1667, 0.3569], ["C", 0.3333, 0.5, 0.3569], ["C", 0.5, 0.8333, 0.3569], ["C", 0.5, 0.3333, 0.3569], ["C", 0.6667, 0.6667, 0.3569], ["C", 0.8333, 0.0, 0.3569], ["C", 0.6667, 0.1667, 0.3569], ["C", 0.8333, 0.5, 0.3569], ["C", 0.0, 0.8333, 0.3569], ["C", 0.0, 0.3333, 0.3569], ["H", 0.1667, 0.6667, 0.334], ["H", 0.3333, 0.0, 0.334], ["H", 0.1667, 0.1667, 0.334], ["H", 0.3333, 0.5, 0.334], ["H", 0.5, 0.8333, 0.334], ["H", 0.5, 0.3333, 0.334], ["H", 0.6667, 0.6667, 0.334], ["H", 0.8333, 0.0, 0.334], ["H", 0.6667, 0.1667, 0.334], ["H", 0.8333, 0.5, 0.334], ["H", 0.0, 0.8333, 0.334], ["H", 0.0, 0.3333, 0.334], ["Si", 0.997, 0.5002, 0.9992], ["Si", 0.1671, 0.8364, 0.9994], ["Si", 0.9976, 0.9974, 0.0059], ["Si", 0.1634, 0.3369, 0.0009], ["Si", 0.3294, 0.6658, 0.9965], ["Si", 0.3256, 0.1647, 0.0009], ["Si", 0.4931, 0.4956, 0.9994], ["Si", 0.6705, 0.8284, 0.9994], ["Si", 0.4977, 0.0067, 0.9981], ["Si", 0.6647, 0.3351, 0.9989], ["Si", 0.8356, 0.6665, 0.0001], ["Si", 0.8318, 0.1637, 0.9972], ["C", 0.1655, 0.6674, 0.0124], ["C", 0.3319, 0.0012, 0.0137], ["C", 0.1632, 0.1695, 0.0149], ["C", 0.3313, 0.5021, 0.0132], ["C", 0.5005, 0.8351, 0.0104], ["C", 0.496, 0.3311, 0.0131], ["C", 0.6645, 0.6614, 0.0132], ["C", 0.8295, 0.9983, 0.014], ["C", 0.6667, 0.1681, 0.0121], ["C", 0.8316, 0.4992, 0.0135], ["C", 0.0001, 0.8317, 0.0147], ["C", 0.9954, 0.3325, 0.0131], ["Si", 0.1668, 0.6666, 0.053], ["Si", 0.3337, 0.0001, 0.0537], ["Si", 0.1662, 0.1674, 0.0548], ["Si", 0.3331, 0.5011, 0.0535], ["Si", 0.4998, 0.8336, 0.0523], ["Si", 0.4997, 0.3331, 0.0535], ["Si", 0.6659, 0.6653, 0.0535], ["Si", 0.8324, 1.0, 0.0542], ["Si", 0.6669, 0.167, 0.0529], ["Si", 0.8329, 0.4995, 0.0536], ["Si", 0.0001, 0.8327, 0.0546], ["Si", 0.9987, 0.3333, 0.0534], ["C", 0.1667, 0.5, 0.0671], ["C", 0.3333, 0.8333, 0.0671], ["C", 0.1667, 1.0, 0.0671], ["C", 0.3333, 0.3333, 0.0671], ["C", 0.5, 0.6667, 0.0671], ["C", 0.5, 0.1667, 0.0671], ["C", 0.6667, 0.5, 0.0671], ["C", 0.8333, 0.8333, 0.0671], ["C", 0.6667, 1.0, 0.0671], ["C", 0.8333, 0.3333, 0.0671], ["C", 0.0, 0.6667, 0.0671], ["C", 0.0, 0.1667, 0.0671], ["Si", 0.1667, 0.5, 0.1076], ["Si", 0.3333, 0.8333, 0.1076], ["Si", 0.1667, 1.0, 0.1076], ["Si", 0.3333, 0.3333, 0.1076], ["Si", 0.5, 0.6667, 0.1076], ["Si", 0.5, 0.1667, 0.1076], ["Si", 0.6667, 0.5, 0.1076], ["Si", 0.8333, 0.8333, 0.1076], ["Si", 0.6667, 1.0, 0.1076], ["Si", 0.8333, 0.3333, 0.1076], ["Si", 0.0, 0.6667, 0.1076], ["Si", 0.0, 0.1667, 0.1076], ["C", 0.1667, 0.6667, 0.1211], ["C", 0.3333, 0.0, 0.1211], ["C", 0.1667, 0.1667, 0.1211], ["C", 0.3333, 0.5, 0.1211], ["C", 0.5, 0.8333, 0.1211], ["C", 0.5, 0.3333, 0.1211], ["C", 0.6667, 0.6667, 0.1211], ["C", 0.8333, 0.0, 0.1211], ["C", 0.6667, 0.1667, 0.1211], ["C", 0.8333, 0.5, 0.1211], ["C", 0.0, 0.8333, 0.1211], ["C", 0.0, 0.3333, 0.1211], ["Si", 0.1667, 0.6667, 0.1614], ["Si", 0.3333, 0.0, 0.1614], ["Si", 0.1667, 0.1667, 0.1614], ["Si", 0.3333, 0.5, 0.1614], ["Si", 0.5, 0.8333, 0.1614], ["Si", 0.5, 0.3333, 0.1614], ["Si", 0.6667, 0.6667, 0.1614], ["Si", 0.8333, 0.0, 0.1614], ["Si", 0.6667, 0.1667, 0.1614], ["Si", 0.8333, 0.5, 0.1614], ["Si", 0.0, 0.8333, 0.1614], ["Si", 0.0, 0.3333, 0.1614], ["C", 1.0, 0.5, 0.1747], ["C", 0.1667, 0.8333, 0.1747], ["C", 0.0, 0.0, 0.1747], ["C", 0.1667, 0.3333, 0.1747], ["C", 0.3333, 0.6667, 0.1747], ["C", 0.3333, 0.1667, 0.1747], ["C", 0.5, 0.5, 0.1747], ["C", 0.6667, 0.8333, 0.1747], ["C", 0.5, 1.0, 0.1747], ["C", 0.6667, 0.3333, 0.1747], ["C", 0.8333, 0.6667, 0.1747], ["C", 0.8333, 0.1667, 0.1747], ["Si", 1.0, 0.5, 0.2152], ["Si", 0.1667, 0.8333, 0.2152], ["Si", 0.0, 0.0, 0.2152], ["Si", 0.1667, 0.3333, 0.2152], ["Si", 0.3333, 0.6667, 0.2152], ["Si", 0.3333, 0.1667, 0.2152], ["Si", 0.5, 0.5, 0.2152], ["Si", 0.6667, 0.8333, 0.2152], ["Si", 0.5, 1.0, 0.2152], ["Si", 0.6667, 0.3333, 0.2152], ["Si", 0.8333, 0.6667, 0.2152], ["Si", 0.8333, 0.1667, 0.2152], ["C", 0.1667, 0.6667, 0.2287], ["C", 0.3333, 0.0, 0.2287], ["C", 0.1667, 0.1667, 0.2287], ["C", 0.3333, 0.5, 0.2287], ["C", 0.5, 0.8333, 0.2287], ["C", 0.5, 0.3333, 0.2287], ["C", 0.6667, 0.6667, 0.2287], ["C", 0.8333, 0.0, 0.2287], ["C", 0.6667, 0.1667, 0.2287], ["C", 0.8333, 0.5, 0.2287], ["C", 0.0, 0.8333, 0.2287], ["C", 0.0, 0.3333, 0.2287], ["H", 0.1667, 0.6667, 0.2516], ["H", 0.3333, 0.0, 0.2516], ["H", 0.1667, 0.1667, 0.2516], ["H", 0.3333, 0.5, 0.2516], ["H", 0.5, 0.8333, 0.2516], ["H", 0.5, 0.3333, 0.2516], ["H", 0.6667, 0.6667, 0.2516], ["H", 0.8333, 0.0, 0.2516], ["H", 0.6667, 0.1667, 0.2516], ["H", 0.8333, 0.5, 0.2516], ["H", 0.0, 0.8333, 0.2516], ["H", 0.0, 0.3333, 0.2516], ["La", 0.3291, 0.2846, 0.7223], ["O", 0.1648, 0.8474, 0.9652], ["La", 0.026, 0.0972, 0.9451], ["N", 0.9156, 0.0124, 0.8985], ["O", 0.0303, 0.5538, 0.619], ["O", 0.3013, 0.4247, 0.8456], ["La", 0.4062, 0.1594, 0.9277], ["O", 0.5656, 0.3934, 0.7453], ["O", 0.6219, 0.3517, 0.9085], ["N", 0.2092, 0.7094, 0.6771], ["O", 0.3071, 0.4503, 0.7481], ["O", 0.0468, 0.261, 0.6895], ["O", 0.249, 0.2712, 0.9163], ["O", 0.4906, 0.6185, 0.913], ["O", 0.8233, 0.2365, 0.8788], ["La", 0.4045, 0.7018, 0.6517], ["La", 0.6564, 0.5443, 0.7936], ["O", 0.1685, 0.5838, 0.7906], ["O", 0.9136, 0.6491, 0.897], ["O", 0.3619, 0.9636, 0.7993], ["La", 0.326, 0.9123, 0.7121], ["O", 0.4805, 0.4857, 0.9644], ["O", 0.1352, 0.9581, 0.6847], ["O", 0.8532, 0.6754, 0.9658], ["O", 0.839, 0.549, 0.717], ["La", 0.1076, 0.2831, 0.8756], ["O", 0.7653, 0.9793, 0.8372], ["Hf", 0.2957, 0.4792, 0.9342], ["O", 0.0508, 0.0962, 0.7846], ["N", 0.3937, 0.537, 0.6883], ["Hf", 0.4109, 0.3045, 0.8389], ["O", 0.0218, 0.3326, 0.83], ["La", 0.3774, 0.9698, 0.8524], ["O", 0.5807, 0.7095, 0.7807], ["O", 0.6636, 0.3435, 0.964], ["N", 0.3477, 0.1278, 0.623], ["La", 0.8016, 0.9335, 0.7852], ["La", 0.0347, 0.8911, 0.875], ["La", 0.9702, 0.3638, 0.6508], ["O", 0.6806, 0.0663, 0.781], ["N", 0.1569, 0.4893, 0.905], ["La", 0.5142, 0.1755, 0.7754], ["O", 0.0146, 0.0077, 0.6243], ["O", 0.7727, 0.2818, 0.683], ["O", 0.6378, 0.8123, 0.6205], ["O", 0.8014, 0.925, 0.7325], ["O", 0.3949, 0.3107, 0.7975], ["O", 0.9836, 0.3494, 0.7499], ["La", 0.4772, 0.6467, 0.8632], ["O", 0.306, 0.0851, 0.7478], ["N", 0.8081, 0.1537, 0.6264], ["La", 0.1893, 0.5195, 0.7131], ["O", 0.1605, 0.3338, 0.9661], ["La", 0.124, 0.6922, 0.9294], ["La", 0.5633, 0.6863, 0.7233], ["N", 0.4975, 0.2952, 0.683], ["La", 0.1077, 0.8039, 0.6447], ["La", 0.9382, 0.8053, 0.7179], ["O", 0.5527, 0.9118, 0.8884], ["La", 0.8324, 0.3212, 0.9326], ["La", 0.4012, 0.7755, 0.7848], ["La", 0.2456, 0.2208, 0.6516], ["La", 0.1352, 0.9308, 0.7861], ["Hf", 0.7599, 0.0276, 0.8772], ["O", 0.2431, 0.9267, 0.9], ["La", 0.8308, 0.155, 0.7229], ["O", 0.1099, 0.8144, 0.8354], ["N", 0.3237, 0.6591, 0.9598], ["La", 0.1752, 0.3466, 0.7905], ["O", 0.6931, 0.8217, 0.9649], ["O", 0.4904, 0.0201, 0.963], ["O", 0.749, 0.7422, 0.6834], ["O", 0.3986, 0.7604, 0.734], ["O", 0.1595, 0.3428, 0.6227], ["N", 0.5965, 0.522, 0.8447], ["La", 0.8031, 0.9538, 0.6539], ["O", 0.5725, 0.9288, 0.6722], ["La", 0.0982, 0.5856, 0.8367], ["La", 0.7792, 0.2236, 0.8201], ["O", 0.2931, 0.1549, 0.9669], ["La", 0.6794, 0.5766, 0.9335], ["La", 0.9601, 0.5483, 0.7642], ["La", 0.6448, 0.5305, 0.6542], ["O", 0.8457, 0.6807, 0.623], ["O", 0.3569, 0.7439, 0.8374], ["O", 0.8803, 0.7516, 0.7731], ["La", 0.5696, 0.1365, 0.6479], ["O", 0.1316, 0.7824, 0.7445], ["O", 0.6788, 0.3563, 0.6225], ["Hf", 0.6633, 0.3465, 0.7106], ["O", 0.9899, 0.4989, 0.9642], ["N", 0.8399, 0.1524, 0.9609], ["N", 0.8447, 0.4729, 0.8103], ["N", 0.5501, 0.2167, 0.8402], ["La", 0.5379, 0.8557, 0.9386], ["O", 0.2336, 0.1254, 0.8554], ["La", 0.7421, 0.4442, 0.8653], ["N", 0.329, 0.8313, 0.6093], ["O", 0.474, 0.492, 0.6219], ["O", 0.6078, 0.1591, 0.7305]]}, "structure_after_r2scan": {"lattice_angstrom": [[9.228, 5.328, 0.0], [-9.228, 5.328, 0.0], [0.0, 0.0, 46.798]], "sites_fractional": [["Si", 0.0031, 0.5063, 0.5852], ["Si", 0.188, 0.8348, 0.5809], ["Si", 0.0074, 0.0031, 0.5882], ["Si", 0.1662, 0.3348, 0.5876], ["Si", 0.3322, 0.6856, 0.5822], ["Si", 0.3387, 0.1605, 0.5876], ["Si", 0.4962, 0.5011, 0.5869], ["Si", 0.6658, 0.8301, 0.5856], ["Si", 0.4782, 0.9787, 0.5832], ["Si", 0.6672, 0.339, 0.587], ["Si", 0.838, 0.6682, 0.5876], ["Si", 0.8272, 0.1631, 0.5896], ["C", 0.1621, 0.662, 0.5681], ["C", 0.335, 0.0047, 0.5681], ["C", 0.1714, 0.1694, 0.574], ["C", 0.3311, 0.5066, 0.5741], ["C", 0.5071, 0.8336, 0.5693], ["C", 0.4992, 0.335, 0.5733], ["C", 0.6688, 0.6652, 0.5732], ["C", 0.8361, 0.9995, 0.5743], ["C", 0.6582, 0.1616, 0.5754], ["C", 0.8344, 0.5015, 0.5726], ["C", 0.0088, 0.8351, 0.5746], ["C", 0.9969, 0.3324, 0.5742], ["Si", 0.1653, 0.665, 0.5295], ["Si", 0.3337, 0.0017, 0.5297], ["Si", 0.1675, 0.1672, 0.533], ["Si", 0.3326, 0.5015, 0.5325], ["Si", 0.502, 0.8335, 0.5303], ["Si", 0.4996, 0.3335, 0.5327], ["Si", 0.6672, 0.6658, 0.5325], ["Si", 0.8344, 0.0005, 0.5331], ["Si", 0.6641, 0.1648, 0.533], ["Si", 0.833, 0.5001, 0.5323], ["Si", 0.002, 0.8336, 0.5325], ["Si", 0.9989, 0.3324, 0.533], ["C", 0.1667, 0.5, 0.5184], ["C", 0.3333, 0.8333, 0.5184], ["C", 0.1667, 1.0, 0.5184], ["C", 0.3333, 0.3333, 0.5184], ["C", 0.5, 0.6667, 0.5184], ["C", 0.5, 0.1667, 0.5184], ["C", 0.6667, 0.5, 0.5184], ["C", 0.8333, 0.8333, 0.5184], ["C", 0.6667, 1.0, 0.5184], ["C", 0.8333, 0.3333, 0.5184], ["C", 0.0, 0.6667, 0.5184], ["C", 0.0, 0.1667, 0.5184], ["Si", 0.1667, 0.5, 0.478], ["Si", 0.3333, 0.8333, 0.478], ["Si", 0.1667, 1.0, 0.478], ["Si", 0.3333, 0.3333, 0.478], ["Si", 0.5, 0.6667, 0.478], ["Si", 0.5, 0.1667, 0.478], ["Si", 0.6667, 0.5, 0.478], ["Si", 0.8333, 0.8333, 0.478], ["Si", 0.6667, 1.0, 0.478], ["Si", 0.8333, 0.3333, 0.478], ["Si", 0.0, 0.6667, 0.478], ["Si", 0.0, 0.1667, 0.478], ["C", 0.1667, 0.6667, 0.4645], ["C", 0.3333, 0.0, 0.4645], ["C", 0.1667, 0.1667, 0.4645], ["C", 0.3333, 0.5, 0.4645], ["C", 0.5, 0.8333, 0.4645], ["C", 0.5, 0.3333, 0.4645], ["C", 0.6667, 0.6667, 0.4645], ["C", 0.8333, 0.0, 0.4645], ["C", 0.6667, 0.1667, 0.4645], ["C", 0.8333, 0.5, 0.4645], ["C", 0.0, 0.8333, 0.4645], ["C", 0.0, 0.3333, 0.4645], ["Si", 0.1667, 0.6667, 0.4242], ["Si", 0.3333, 0.0, 0.4242], ["Si", 0.1667, 0.1667, 0.4242], ["Si", 0.3333, 0.5, 0.4242], ["Si", 0.5, 0.8333, 0.4242], ["Si", 0.5, 0.3333, 0.4242], ["Si", 0.6667, 0.6667, 0.4242], ["Si", 0.8333, 0.0, 0.4242], ["Si", 0.6667, 0.1667, 0.4242], ["Si", 0.8333, 0.5, 0.4242], ["Si", 0.0, 0.8333, 0.4242], ["Si", 0.0, 0.3333, 0.4242], ["C", 1.0, 0.5, 0.4108], ["C", 0.1667, 0.8333, 0.4108], ["C", 0.0, 0.0, 0.4108], ["C", 0.1667, 0.3333, 0.4108], ["C", 0.3333, 0.6667, 0.4108], ["C", 0.3333, 0.1667, 0.4108], ["C", 0.5, 0.5, 0.4108], ["C", 0.6667, 0.8333, 0.4108], ["C", 0.5, 1.0, 0.4108], ["C", 0.6667, 0.3333, 0.4108], ["C", 0.8333, 0.6667, 0.4108], ["C", 0.8333, 0.1667, 0.4108], ["Si", 1.0, 0.5, 0.3704], ["Si", 0.1667, 0.8333, 0.3704], ["Si", 0.0, 0.0, 0.3704], ["Si", 0.1667, 0.3333, 0.3704], ["Si", 0.3333, 0.6667, 0.3704], ["Si", 0.3333, 0.1667, 0.3704], ["Si", 0.5, 0.5, 0.3704], ["Si", 0.6667, 0.8333, 0.3704], ["Si", 0.5, 1.0, 0.3704], ["Si", 0.6667, 0.3333, 0.3704], ["Si", 0.8333, 0.6667, 0.3704], ["Si", 0.8333, 0.1667, 0.3704], ["C", 0.1667, 0.6667, 0.3569], ["C", 0.3333, 0.0, 0.3569], ["C", 0.1667, 0.1667, 0.3569], ["C", 0.3333, 0.5, 0.3569], ["C", 0.5, 0.8333, 0.3569], ["C", 0.5, 0.3333, 0.3569], ["C", 0.6667, 0.6667, 0.3569], ["C", 0.8333, 0.0, 0.3569], ["C", 0.6667, 0.1667, 0.3569], ["C", 0.8333, 0.5, 0.3569], ["C", 0.0, 0.8333, 0.3569], ["C", 0.0, 0.3333, 0.3569], ["H", 0.1667, 0.6667, 0.334], ["H", 0.3333, 0.0, 0.334], ["H", 0.1667, 0.1667, 0.334], ["H", 0.3333, 0.5, 0.334], ["H", 0.5, 0.8333, 0.334], ["H", 0.5, 0.3333, 0.334], ["H", 0.6667, 0.6667, 0.334], ["H", 0.8333, 0.0, 0.334], ["H", 0.6667, 0.1667, 0.334], ["H", 0.8333, 0.5, 0.334], ["H", 0.0, 0.8333, 0.334], ["H", 0.0, 0.3333, 0.334], ["Si", 0.9972, 0.4991, 0.9988], ["Si", 0.169, 0.8357, 0.9987], ["Si", 0.9991, 0.9977, 0.0109], ["Si", 0.1642, 0.3376, 0.0006], ["Si", 0.3309, 0.6647, 0.9964], ["Si", 0.3277, 0.1629, 0.0006], ["Si", 0.4945, 0.4944, 0.9996], ["Si", 0.6713, 0.8271, 0.9996], ["Si", 0.4995, 0.0063, 0.9977], ["Si", 0.6653, 0.3352, 0.9995], ["Si", 0.8351, 0.6658, 0.0004], ["Si", 0.8334, 0.1642, 0.9976], ["C", 0.1659, 0.6667, 0.012], ["C", 0.3331, 0.9998, 0.0134], ["C", 0.1643, 0.1688, 0.0145], ["C", 0.3323, 0.5011, 0.0132], ["C", 0.5021, 0.8351, 0.0103], ["C", 0.4961, 0.3298, 0.0133], ["C", 0.6649, 0.6609, 0.0135], ["C", 0.8316, 0.9979, 0.014], ["C", 0.6677, 0.1677, 0.0121], ["C", 0.8329, 0.4996, 0.0136], ["C", 0.0016, 0.8321, 0.0143], ["C", 0.9967, 0.3326, 0.0131], ["Si", 0.1671, 0.6665, 0.0527], ["Si", 0.3343, 0.9997, 0.0534], ["Si", 0.1672, 0.1682, 0.0552], ["Si", 0.333, 0.501, 0.0534], ["Si", 0.4997, 0.8331, 0.0522], ["Si", 0.4998, 0.3325, 0.0535], ["Si", 0.6654, 0.6645, 0.0536], ["Si", 0.8319, 0.0001, 0.0549], ["Si", 0.6671, 0.1672, 0.0528], ["Si", 0.8329, 0.4993, 0.0535], ["Si", 0.0004, 0.8318, 0.055], ["Si", 0.9989, 0.3338, 0.0533], ["C", 0.1667, 0.5, 0.0671], ["C", 0.3333, 0.8333, 0.0671], ["C", 0.1667, 1.0, 0.0671], ["C", 0.3333, 0.3333, 0.0671], ["C", 0.5, 0.6667, 0.0671], ["C", 0.5, 0.1667, 0.0671], ["C", 0.6667, 0.5, 0.0671], ["C", 0.8333, 0.8333, 0.0671], ["C", 0.6667, 1.0, 0.0671], ["C", 0.8333, 0.3333, 0.0671], ["C", 0.0, 0.6667, 0.0671], ["C", 0.0, 0.1667, 0.0671], ["Si", 0.1667, 0.5, 0.1076], ["Si", 0.3333, 0.8333, 0.1076], ["Si", 0.1667, 1.0, 0.1076], ["Si", 0.3333, 0.3333, 0.1076], ["Si", 0.5, 0.6667, 0.1076], ["Si", 0.5, 0.1667, 0.1076], ["Si", 0.6667, 0.5, 0.1076], ["Si", 0.8333, 0.8333, 0.1076], ["Si", 0.6667, 1.0, 0.1076], ["Si", 0.8333, 0.3333, 0.1076], ["Si", 0.0, 0.6667, 0.1076], ["Si", 0.0, 0.1667, 0.1076], ["C", 0.1667, 0.6667, 0.1211], ["C", 0.3333, 0.0, 0.1211], ["C", 0.1667, 0.1667, 0.1211], ["C", 0.3333, 0.5, 0.1211], ["C", 0.5, 0.8333, 0.1211], ["C", 0.5, 0.3333, 0.1211], ["C", 0.6667, 0.6667, 0.1211], ["C", 0.8333, 0.0, 0.1211], ["C", 0.6667, 0.1667, 0.1211], ["C", 0.8333, 0.5, 0.1211], ["C", 0.0, 0.8333, 0.1211], ["C", 0.0, 0.3333, 0.1211], ["Si", 0.1667, 0.6667, 0.1614], ["Si", 0.3333, 0.0, 0.1614], ["Si", 0.1667, 0.1667, 0.1614], ["Si", 0.3333, 0.5, 0.1614], ["Si", 0.5, 0.8333, 0.1614], ["Si", 0.5, 0.3333, 0.1614], ["Si", 0.6667, 0.6667, 0.1614], ["Si", 0.8333, 0.0, 0.1614], ["Si", 0.6667, 0.1667, 0.1614], ["Si", 0.8333, 0.5, 0.1614], ["Si", 0.0, 0.8333, 0.1614], ["Si", 0.0, 0.3333, 0.1614], ["C", 1.0, 0.5, 0.1747], ["C", 0.1667, 0.8333, 0.1747], ["C", 0.0, 0.0, 0.1747], ["C", 0.1667, 0.3333, 0.1747], ["C", 0.3333, 0.6667, 0.1747], ["C", 0.3333, 0.1667, 0.1747], ["C", 0.5, 0.5, 0.1747], ["C", 0.6667, 0.8333, 0.1747], ["C", 0.5, 1.0, 0.1747], ["C", 0.6667, 0.3333, 0.1747], ["C", 0.8333, 0.6667, 0.1747], ["C", 0.8333, 0.1667, 0.1747], ["Si", 1.0, 0.5, 0.2152], ["Si", 0.1667, 0.8333, 0.2152], ["Si", 0.0, 0.0, 0.2152], ["Si", 0.1667, 0.3333, 0.2152], ["Si", 0.3333, 0.6667, 0.2152], ["Si", 0.3333, 0.1667, 0.2152], ["Si", 0.5, 0.5, 0.2152], ["Si", 0.6667, 0.8333, 0.2152], ["Si", 0.5, 1.0, 0.2152], ["Si", 0.6667, 0.3333, 0.2152], ["Si", 0.8333, 0.6667, 0.2152], ["Si", 0.8333, 0.1667, 0.2152], ["C", 0.1667, 0.6667, 0.2287], ["C", 0.3333, 0.0, 0.2287], ["C", 0.1667, 0.1667, 0.2287], ["C", 0.3333, 0.5, 0.2287], ["C", 0.5, 0.8333, 0.2287], ["C", 0.5, 0.3333, 0.2287], ["C", 0.6667, 0.6667, 0.2287], ["C", 0.8333, 0.0, 0.2287], ["C", 0.6667, 0.1667, 0.2287], ["C", 0.8333, 0.5, 0.2287], ["C", 0.0, 0.8333, 0.2287], ["C", 0.0, 0.3333, 0.2287], ["H", 0.1667, 0.6667, 0.2516], ["H", 0.3333, 0.0, 0.2516], ["H", 0.1667, 0.1667, 0.2516], ["H", 0.3333, 0.5, 0.2516], ["H", 0.5, 0.8333, 0.2516], ["H", 0.5, 0.3333, 0.2516], ["H", 0.6667, 0.6667, 0.2516], ["H", 0.8333, 0.0, 0.2516], ["H", 0.6667, 0.1667, 0.2516], ["H", 0.8333, 0.5, 0.2516], ["H", 0.0, 0.8333, 0.2516], ["H", 0.0, 0.3333, 0.2516], ["La", 0.3633, 0.3163, 0.7262], ["O", 0.1639, 0.8447, 0.9645], ["La", 0.0251, 0.0872, 0.9463], ["N", 0.9308, 0.0091, 0.9001], ["O", 0.0339, 0.5471, 0.6193], ["O", 0.3036, 0.4087, 0.8424], ["La", 0.3972, 0.1496, 0.9261], ["O", 0.5987, 0.4043, 0.7472], ["O", 0.6214, 0.3372, 0.909], ["N", 0.2266, 0.7153, 0.6765], ["O", 0.3411, 0.4859, 0.7538], ["O", 0.0008, 0.1765, 0.6808], ["O", 0.2488, 0.2662, 0.9177], ["O", 0.5094, 0.6167, 0.9151], ["O", 0.8386, 0.2297, 0.8822], ["La", 0.4181, 0.7035, 0.652], ["La", 0.6676, 0.5492, 0.7945], ["O", 0.1662, 0.5812, 0.7901], ["O", 0.9303, 0.6424, 0.8963], ["O", 0.3893, 0.9601, 0.7979], ["La", 0.3536, 0.9384, 0.7103], ["O", 0.4845, 0.4846, 0.9647], ["O", 0.1539, 0.9594, 0.6834], ["O", 0.8553, 0.6787, 0.9662], ["O", 0.8549, 0.5573, 0.7145], ["La", 0.1209, 0.2826, 0.8755], ["O", 0.7958, 0.9935, 0.8377], ["Hf", 0.311, 0.4777, 0.935], ["O", 0.078, 0.1019, 0.7836], ["N", 0.3964, 0.5398, 0.6914], ["Hf", 0.4236, 0.2982, 0.8392], ["O", 0.0303, 0.3374, 0.8311], ["La", 0.3933, 0.9625, 0.8519], ["O", 0.6072, 0.7243, 0.7812], ["O", 0.6654, 0.3458, 0.9647], ["N", 0.3496, 0.1228, 0.6229], ["La", 0.828, 0.9405, 0.7858], ["La", 0.0513, 0.8905, 0.8752], ["La", 0.9871, 0.3575, 0.6513], ["O", 0.7427, 0.1039, 0.778], ["N", 0.2075, 0.5098, 0.9006], ["La", 0.5365, 0.1775, 0.7753], ["O", 0.0166, 0.0034, 0.6234], ["O", 0.7853, 0.2867, 0.682], ["O", 0.6399, 0.8173, 0.6202], ["O", 0.8199, 0.9255, 0.7335], ["O", 0.412, 0.3047, 0.7975], ["O", 0.0058, 0.3642, 0.7427], ["La", 0.4633, 0.6284, 0.8661], ["O", 0.3275, 0.0941, 0.7468], ["N", 0.8122, 0.1597, 0.626], ["La", 0.2142, 0.5609, 0.7169], ["O", 0.1617, 0.3321, 0.9658], ["La", 0.1352, 0.6854, 0.9292], ["La", 0.5858, 0.7055, 0.7233], ["N", 0.5099, 0.2998, 0.6851], ["La", 0.1148, 0.7929, 0.6446], ["La", 0.9561, 0.8113, 0.7162], ["O", 0.5667, 0.9008, 0.8876], ["La", 0.8193, 0.3067, 0.9339], ["La", 0.4057, 0.7559, 0.7846], ["La", 0.2355, 0.1951, 0.6536], ["La", 0.16, 0.9325, 0.7835], ["Hf", 0.7754, 0.0227, 0.878], ["O", 0.2565, 0.9147, 0.9003], ["La", 0.8386, 0.1498, 0.7226], ["O", 0.1298, 0.8259, 0.8347], ["N", 0.3275, 0.6561, 0.9596], ["La", 0.1901, 0.3478, 0.7922], ["O", 0.6988, 0.8243, 0.9653], ["O", 0.4953, 0.0199, 0.9625], ["O", 0.7583, 0.7443, 0.6832], ["O", 0.4254, 0.7857, 0.7339], ["O", 0.1669, 0.3351, 0.6228], ["N", 0.5995, 0.5114, 0.8471], ["La", 0.8175, 0.962, 0.6541], ["O", 0.5783, 0.9321, 0.6735], ["La", 0.1007, 0.5875, 0.8362], ["La", 0.7918, 0.2242, 0.8203], ["O", 0.2917, 0.1507, 0.9668], ["La", 0.6867, 0.567, 0.9338], ["La", 0.9616, 0.5469, 0.7629], ["La", 0.6498, 0.5319, 0.6537], ["O", 0.8482, 0.6777, 0.6227], ["O", 0.3635, 0.7335, 0.8368], ["O", 0.9022, 0.7537, 0.7734], ["La", 0.584, 0.1411, 0.6475], ["O", 0.1487, 0.7803, 0.7425], ["O", 0.676, 0.3573, 0.6219], ["Hf", 0.6813, 0.3501, 0.7099], ["O", 0.9889, 0.4932, 0.9636], ["N", 0.8411, 0.1458, 0.9614], ["N", 0.8486, 0.4728, 0.8101], ["N", 0.5608, 0.2077, 0.8409], ["La", 0.5429, 0.853, 0.9384], ["O", 0.2547, 0.1292, 0.8606], ["La", 0.7471, 0.4351, 0.8657], ["N", 0.3309, 0.8286, 0.6087], ["O", 0.4821, 0.5018, 0.6218], ["O", 0.618, 0.1587, 0.7295]]}, "definitions": "The barrier for holes is the channel's valence edge less the insulator's, and that for electrons is the insulator's conduction edge less the channel's. By our own rule, the glass's valence edge passes over one filled level for every 20 anions, which in oxides usually puts it 0.2 to 0.7 eV under the highest, and with nitrogen can put it further. Its conduction edge passes over up to as many empty levels that are spread over fewer than ten atoms.", "run_times": ["r²SCAN and HSE06 on the channel's crystal (8 atoms): 8 s on 16 vCPUs (Intel Xeon).", "melt, quench and vibrations of the glass with PET-MAD, 6 runs (94 atoms): 772 to 1,903 s each on 4 vCPUs (AMD EPYC, Intel Xeon).", "r²SCAN relaxation of the glass in the DFT code, 6 runs (94 atoms): 177 to 720 s each on 16 vCPUs (AMD EPYC, Intel Xeon).", "levels of the glass in the DFT code, once with HSE06 and twice with dielectric-dependent PBE0, 6 runs (94 atoms): 353 to 561 s each on 16 vCPUs (AMD EPYC, Intel Xeon).", "melt and quench of the insulator on the channel with PET-MAD, 10 runs (268 atoms): 958 to 1,598 s each on 16 vCPUs (AMD EPYC, Intel Xeon).", "r²SCAN relaxation of the stack in the DFT code, 10 runs (364 atoms): 292 to 1,184 s each on 16 vCPUs (AMD EPYC, Intel Xeon)."]}